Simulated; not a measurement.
{"formula": "C5H8Cl3MnNO", "space_group": "P2_1/c", "property": "electric field gradients and quadrupole couplings", "method": {"name": "r²SCAN+rVV10", "program": "dft", "known_error": "In our tests on 74 crystals, none a known magnet or with a U, 83 quadrupole couplings lay typically 10% from the measured ones, but small ones can be far off, and in four salts with nearly degenerate d orbitals Fe's Mössbauer splittings were mostly 1.6 to 3 times too large."}, "notes": ["The gradients are for atoms at rest. Vzz is the tensor's principal value of largest size. A coupling is the size of eQVzz/h, for the isotope's tabulated quadrupole moment Q (Stone, IAEA, INDC(NDS)-0833, 2021). A site's number counts its element's sites in the structure's order.", "The gradients are those of the magnetic state, whose order, uneven filling of the orbitals or slight distortion can give a site a gradient or an asymmetry that the structure's symmetry forbids. Where it makes a site's atoms differ, the largest is given. An NQR line leaves out the hyperfine field of that order, which would split it.", "Our tests had no ²H, and no ¹⁴N in a molecule. Where water or a CH₃, NH₃ or NH₄ group turns, a measured coupling is an average, and can be far smaller.", "The remaining notes are on the crystal's structure and ground state.", "Without a U, the gap in r²SCAN+rVV10 of a compound with moments on an open d shell can be several times too narrow.", "r²SCAN+rVV10 can choose the wrong magnetic order, or give one to a crystal that really has none."], "structure": {"cell": {"a": 11.283, "b": 7.145, "c": 14.076, "beta": 126.12}, "sites": [["N", "4e", 0.1485, 0.1325, 0.2549], ["H", "4e", -0.0012, 0.6314, 0.426], ["H", "4e", 0.0896, 0.1333, 0.4593], ["H", "4e", 0.1706, 0.636, 0.2222], ["H", "4e", 0.2165, 0.636, 0.4195], ["H", "4e", 0.233, 0.1303, 0.2464], ["H", "4e", 0.2934, 0.1311, 0.4366], ["H", "4e", 0.4244, 0.0001, 0.8702], ["H", "4e", 0.4835, 0.1955, 0.9306], ["Mn", "4e", 0.4998, 0.6609, 0.7602], ["C", "4e", 0.0113, 0.1325, 0.1553], ["C", "4e", 0.0641, 0.1338, 0.3723], ["C", "4e", 0.0795, 0.6342, 0.2288], ["C", "4e", 0.1064, 0.6338, 0.3389], ["C", "4e", 0.1787, 0.133, 0.3624], ["O", "4e", 0.4262, 0.1332, 0.8539], ["Cl", "4e", 0.3032, 0.0872, 0.1304], ["Cl", "4e", 0.3207, 0.5962, 0.1229], ["Cl", "4e", 0.4274, 0.6968, 0.8946]], "relaxed_in": "r²SCAN+rVV10", "starting_structure": "a measured one from the Crystallography Open Database"}, "values": {"sites": {"N": {"Vzz_1e21_V_per_m2": 1.72, "asymmetry": 0.06, "isotope": "14N", "quadrupole_coupling_size_MHz": 0.849, "highest_NQR_line_MHz": 0.649}, "H1": {"Vzz_1e21_V_per_m2": 2.83, "asymmetry": 0.06, "isotope": "2H", "quadrupole_coupling_size_MHz": 0.196, "highest_NQR_line_MHz": 0.15}, "H2": {"Vzz_1e21_V_per_m2": 2.86, "asymmetry": 0.05, "isotope": "2H", "quadrupole_coupling_size_MHz": 0.198, "highest_NQR_line_MHz": 0.151}, "H3": {"Vzz_1e21_V_per_m2": 2.7, "asymmetry": 0.03, "isotope": "2H", "quadrupole_coupling_size_MHz": 0.186, "highest_NQR_line_MHz": 0.141}, "H4": {"Vzz_1e21_V_per_m2": 2.83, "asymmetry": 0.05, "isotope": "2H", "quadrupole_coupling_size_MHz": 0.195, "highest_NQR_line_MHz": 0.149}, "H5": {"Vzz_1e21_V_per_m2": 2.83, "asymmetry": 0.14, "isotope": "2H", "quadrupole_coupling_size_MHz": 0.196, "highest_NQR_line_MHz": 0.154}, "H6": {"Vzz_1e21_V_per_m2": 2.66, "asymmetry": 0.08, "isotope": "2H", "quadrupole_coupling_size_MHz": 0.184, "highest_NQR_line_MHz": 0.142}, "H7": {"Vzz_1e21_V_per_m2": 3.53, "asymmetry": 0.12, "isotope": "2H", "quadrupole_coupling_size_MHz": 0.244, "highest_NQR_line_MHz": 0.19}, "H8": {"Vzz_1e21_V_per_m2": 3.61, "asymmetry": 0.11, "isotope": "2H", "quadrupole_coupling_size_MHz": 0.25, "highest_NQR_line_MHz": 0.194}, "Mn": {"Vzz_1e21_V_per_m2": 1.98, "asymmetry": 0.48, "isotope": "55Mn", "quadrupole_coupling_size_MHz": 15.8, "highest_NQR_line_MHz": 4.56}, "C1": {"Vzz_1e21_V_per_m2": -3.26, "asymmetry": 0.72}, "C2": {"Vzz_1e21_V_per_m2": 3.31, "asymmetry": 0.17}, "C3": {"Vzz_1e21_V_per_m2": 4.6, "asymmetry": 0.13}, "C4": {"Vzz_1e21_V_per_m2": 3.43, "asymmetry": 0.22}, "C5": {"Vzz_1e21_V_per_m2": -3.77, "asymmetry": 0.77}, "O": {"Vzz_1e21_V_per_m2": -13.5, "asymmetry": 0.78, "isotope": "17O", "quadrupole_coupling_size_MHz": 8.35, "highest_NQR_line_MHz": 2.29}, "Cl1": {"Vzz_1e21_V_per_m2": -3.45, "asymmetry": 0.48, "Vzz_axis": "towards a neighbouring H", "isotope": "35Cl", "quadrupole_coupling_size_MHz": 6.82, "highest_NQR_line_MHz": 3.54}, "Cl2": {"Vzz_1e21_V_per_m2": -5.51, "asymmetry": 0.09, "Vzz_axis": "at 87° to its shortest bond (to Mn)", "isotope": "35Cl", "quadrupole_coupling_size_MHz": 10.9, "highest_NQR_line_MHz": 5.45}, "Cl3": {"Vzz_1e21_V_per_m2": 5.71, "asymmetry": 0.52, "Vzz_axis": "at 28° to the line to its nearest atom, an H", "isotope": "35Cl", "quadrupole_coupling_size_MHz": 11.3, "highest_NQR_line_MHz": 5.9}}}, "ground_state": {"method": "r²SCAN+rVV10", "program": "dft", "energy_above_hull_meV_per_atom": 130, "magnetic_order": "antiferromagnetic"}, "notes_on_the_results": {"notes": ["By Löwdin's projections, Cl1's p orbital along the axis of Vzz holds 1.91 electrons, and the two across it 1.88 each on average; Cl2's p orbital along the axis of Vzz holds 1.94 electrons, and the two across it 1.87 each on average; Cl3's p orbital along the axis of Vzz holds 1.83 electrons, and the two across it 1.91 each on average. These counts move charge from anions to cations, so they compare only between sites with like neighbours, and to about 0.03 electron. In our tests an imbalance of under 0.2 electron followed the gradient poorly."]}, "run_times": {"this_property": ["r²SCAN+rVV10 single point with electric field gradients (76 atoms, 50 k-points, spin-polarised): 2.4 min on 16 vCPUs (AMD EPYC).", "r²SCAN+rVV10 single point (76 atoms, 50 k-points, spin-polarised): 2.7 min on 16 vCPUs (AMD EPYC).", "Together these used 82 vCPU-minutes."]}}